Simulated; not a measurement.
{"formula": "SrCoPoO5", "space_group": "C2/c", "property": "magnetic ground state among collinear orders", "method": {"name": "r²SCAN+U (U = 2.3 eV on Co)", "program": "dft", "known_error": "On oxides and halides with a U in our tests, it told rightly whether a magnet has a net moment or is an antiferromagnet in 158 of 184, missed measured ordered moments by 0.3 μB on average, and gave an order to 10 of 11 that really have none."}, "notes": ["The moments are spins alone, and a site's is that within a sphere whose radius is about 0.4 of its atom's shortest bond.", "The values with spin–orbit coupling rest on a further run, with no atom moved and the spins started along c. All the others leave it out.", "Nearly all the compounds of Po from which the hull is built are copies of like elements' compounds, so a missing competing phase is likelier than usual.", "Without spin–orbit coupling, the gap in r²SCAN+U of a compound of Pb, Bi or Po can be far wider than the real one, as it is in PbTe and Bi₂Te₃."], "caution": "Some of these results are doubtful; see the notes after them.", "values": {"magnetic_order": "antiferromagnetic", "kind_of_order_is_decided_in_this_method": true, "net_moment_μB_per_formula_unit": 0.0, "site_moments_μB": {"Co": [2.46, -2.46]}, "with_spin_orbit": {"sizes_of_spin_moments_μB": {"Co": 2.45}}, "without_it_on_the_same_k_points": {"sizes_of_spin_moments_μB": {"Co": 2.46}}, "list_of_orders": [{"order": "the ground state's order (spins opposed in all of the Co–Co pairs at 4.18 Å and none at 5.31 Å)", "energy_meV_per_magnetic_atom": -9.9}, {"order": "spins opposed in half of the Co–Co pairs at 4.18 Å and half at 5.31 Å", "energy_meV_per_magnetic_atom": -5.8}, {"order": "spins opposed in half of the Co–Co pairs at 4.18 Å and all at 5.31 Å", "energy_meV_per_magnetic_atom": -5.2}, {"order": "spins opposed in all of the Co–Co pairs at 4.18 Å and half at 5.31 Å", "energy_meV_per_magnetic_atom": -3.8}, {"order": "parallel spins", "energy_meV_per_magnetic_atom": 0}]}, "structure": {"cell": {"a": 7.005, "b": 9.598, "c": 7.721, "beta": 114.16}, "sites": [["Sr", "4e", 0, 0.3362, 0.25], ["Co", "4e", 0, 0.6899, 0.25], ["Po", "4a", 0, 0, 0], ["O", "4e", 0, 0.077, 0.25], ["O", "8f", 0.1025, 0.1975, 0.5979], ["O", "8f", 0.1938, 0.4449, 0.9202]], "relaxed_in": "r²SCAN+U (U = 2.3 eV on Co)", "starting_structure": "a guess, made by putting other elements into another crystal's structure, with its cell estimated from like compounds, by learned potentials and a fit to DFT's volumes"}, "ground_state": {"method": "r²SCAN+U", "program": "dft", "energy_above_hull_meV_per_atom": 73}, "notes_on_the_results": {"notes": ["By their coarse meshes of k-points, the list's energies can be several meV off.", "Spins are opposed in all of the Co–Co pairs at 4.18 Å and in none at 5.31 Å. The spins form alternating (100) layers, 3.2 Å apart.", "This is the lowest state found from 11 collinear starts. The list's distances and energies, per Co, are from rougher runs with fewer k-points, on the structure relaxed from parallel spins. With the full k-points, and relaxed only where that promised a gain, this state lies 9.7 meV per Co below parallel spins. Relaxing this order promised next to no gain, so its structure is the one to which the parallel start relaxed. The list leaves out further states, from −3.5 up.", "The electrons with a U may settle in several states, and this is the lowest that a search found in this cell.", "The ground state's band edges weren't searched for again with spin–orbit coupling, so its gap with that may be too wide."]}}